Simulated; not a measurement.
{"formula": "Mn4Nb2O9", "space_group": "Cc", "property": "band gap", "method": {"name": "HSE06, without phonons or spin–orbit coupling", "program": "dft", "known_error": "In our tests on 44 magnetic insulators of 3d metals, HSE06 missed the measured gap, mostly an edge of absorption, by 0.7 eV on average, and was usually too wide."}, "notes": ["Excitations within a partly filled d shell can absorb light far below this gap.", "Coordinates of k are in the reciprocal axes of the conventional cell.", "The remaining notes are on the crystal's structure and ground state.", "r²SCAN+U can choose the wrong magnetic order, or give one to a crystal that really has none."], "caution": "The crystal's structure or ground state is in some doubt; see the notes after the results.", "structure": {"cell": {"a": 9.953, "b": 5.321, "c": 13.235, "beta": 92.83}, "sites": [["Mn", "4a", 0, 0.0002, 0], ["Mn", "4a", 0.1691, 0.4868, 0.3365], ["Mn", "4a", 0.201, 0.5073, 0.5764], ["Mn", "4a", 0.3275, 0.0174, 0.67], ["Nb", "4a", 0.0407, 0.0185, 0.7337], ["Nb", "4a", 0.3788, 0.0084, 0.9125], ["O", "4a", 0.0568, 0.3703, 0.4692], ["O", "4a", 0.1252, 0.1445, 0.1174], ["O", "4a", 0.1711, 0.2958, 0.7067], ["O", "4a", 0.2386, 0.1169, 0.3162], ["O", "4a", 0.2967, 0.3154, 0.9425], ["O", "4a", 0.3447, 0.1897, 0.5266], ["O", "4a", 0.3983, 0.3564, 0.1518], ["O", "4a", 0.4667, 0.1923, 0.7771], ["O", "4a", 0.5022, 0.3026, 0.3607]], "relaxed_in": "r²SCAN+U (U = 1.7 eV on Mn)", "starting_structure": "a calculated one from the Materials Project"}, "values": {"band_gap_eV": 3.41, "gap_type": "indirect", "valence_top_at": "zone-boundary point k = (0.5, 0.5, 0)", "conduction_bottom_at": "zone-boundary point k = (0, 0, 0.5)", "least_direct_gap_eV": 3.45, "least_direct_gap_at": "zone-boundary point k = (0, 0, 0.5)", "sizes_of_the_largest_moments_within_atomic_spheres_μB": {"Mn": 4.19}}, "measured": ["Measured on Nb2Mn4O9 (P-3c1): ordered moment 5 μB (for Mn, approximate, neutron diffraction).", "Measured on Nb2Mn4O9 (ordered corundum, P-3c1): ordered moment 5 μB (for Mn)."], "ground_state": {"method": "r²SCAN+U", "program": "dft", "energy_above_hull_meV_per_atom": 19, "band_gap_eV": 2.5, "magnetic_order": "antiferromagnetic"}, "notes_on_the_results": {"notes": ["The remaining notes are on the crystal's structure and ground state.", "The crystal lies 19 meV per atom above another structure of this formula, a measured one (COD 2002395) in space group P-3c1."]}, "run_times": {"this_property": ["HSE06 single point with band energies (30 atoms, 30 k-points, bands at 7 k-points, spin-polarised): 2.4 min on 16 vCPUs (AMD EPYC)."]}}